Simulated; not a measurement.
{"formula": "Li2ZnCl4", "space_group": "Fd-3m", "property": "effective masses", "method": {"name": "r²SCAN without spin–orbit coupling or phonons, as the bare bands' conductivity masses, averaged over each edge's carriers at 300 K", "program": "The DFT code and BoltzTraP2 26.3.1", "known_error": "In our tests against HSE06 with spin–orbit coupling, r²SCAN's mean masses were 8% off for the electrons of 12 semiconductors and 13% off for the holes of nine, which were mostly too light."}, "notes": ["The distance to the next band is the least at one k-point, among the states within 0.1 eV of the edge.", "Spin–orbit coupling splits a degenerate valence top, and in our tests on nine cubic crystals made the holes' density-of-states mass 1.8 times lighter.", "The remaining notes are on the crystal's structure and ground state.", "The gap of a halide in r²SCAN is typically 25 to 35% too narrow, by our tests."], "structure": {"origin_choice": 2, "cell": {"a": 10.318}, "sites": [["Li", "16c", 0, 0, 0], ["Zn", "8b", 0.375, 0.375, 0.375], ["Cl", "32e", 0.247, 0.247, 0.247]], "relaxed_in": "r²SCAN", "starting_structure": "a measured one from the Crystallography Open Database"}, "values": {"electron_mass_mₑ": 0.44, "electron_density_of_states_mass_mₑ": 0.43, "effective_density_of_conduction_states_at_300_K_per_cm3": 7.2e+18, "conduction_bottom_at": "Γ", "distance_to_the_next_conduction_band_eV": 0.15, "hole_mass_mₑ": 2.0, "hole_density_of_states_mass_mₑ": 9.0, "effective_density_of_valence_states_at_300_K_per_cm3": 6.8e+20, "valence_top_at": "Γ", "distance_to_the_next_valence_band_eV": 0.0}, "ground_state": {"method": "r²SCAN", "program": "dft", "energy_above_hull_meV_per_atom": 0, "magnetic_order": "none"}, "notes_on_the_results": {"notes": ["Three bands meet at the valence top."]}, "run_times": {"this_property": ["r²SCAN single point with band energies, 3 runs (14 atoms, 4×4×4 k-mesh): from 7 s (bands at 1 k-point) to 15 s (bands at 36 k-points) on 4 vCPUs (AMD EPYC), summing to 31 s.", "r²SCAN single point with band energies, 4 runs (14 atoms, 4×4×4 k-mesh): from 7 s (bands at 80 k-points) to 12 s (bands at 320 k-points) on 16 vCPUs (AMD EPYC), summing to 35 s.", "BoltzTraP2, band interpolation and Boltzmann transport (14 atoms, 10 bands, 350 irreducible k-points): 13 s on 4 vCPUs (AMD EPYC).", "Together these used 12 vCPU-minutes."]}}